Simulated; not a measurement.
{"formula": "Na2Sn3Te6", "space_group": "C2/m", "property": "relaxed structure and formation energy", "method": {"name": "r²SCAN+rVV10", "program": "dft"}, "notes": ["A learned potential took the relaxation's first steps, and DFT finished it. No distortion of lower symmetry was looked for, except any that an order of spins or orbitals brings, so the crystal may be unstable against one.", "The values with spin–orbit coupling rest on a further run, with no atom moved. All the others leave it out.", "The hull is built from a list of measured and predicted phases of these elements, in the same method. Most of those were relaxed by a learned potential and then loosely by DFT, which in a few left the potential's cell as it was.", "The states at the Fermi level are averaged over about 0.1 eV.", "A label such as Sn1 counts that element's sites, in the structure's order.", "The formation energy is relative to bcc Na, grey Sn and trigonal Te.", "Our list of phases has no other structure of this formula, so none was compared."], "structure": {"cell": {"a": 7.337, "b": 12.658, "c": 7.977, "beta": 107.97}, "sites": [["Na", "4g", 0, 0.1648, 0], ["Sn", "2c", 0, 0, 0.5], ["Sn", "4h", 0, 0.3282, 0.5], ["Te", "4i", 0.2593, 0, 0.2733], ["Te", "8j", 0.2462, 0.1649, 0.7323]], "relaxed_in": "r²SCAN+rVV10", "before_relaxation": {"source": "a calculated one from the Alexandria database", "space_group": "C2/m", "cell": {"a": 7.404, "b": 12.836, "c": 8.163, "beta": 107.92}, "sites": [["Na", "4g", 0, 0.1643, 0], ["Sn", "2c", 0, 0, 0.5], ["Sn", "4h", 0, 0.328, 0.5], ["Te", "4i", 0.2583, 0, 0.2759], ["Te", "8j", 0.2456, 0.1656, 0.7297]]}}, "values": {"formation_energy_eV_per_atom": -0.455, "energy_above_hull_meV_per_atom": 34, "cohesive_energy_eV_per_atom": 2.97, "band_gap_eV": 0.0, "states_at_fermi_level_per_eV_per_atom": 0.4, "unenhanced_sommerfeld_coefficient_mJ_per_K2_per_mol_of_atoms": 0.93, "density_g_per_cm3": 5.5, "volume_Å3_per_atom": 32.03, "magnetic_order": "none", "formation_energy_with_spin_orbit_eV_per_atom": -0.45, "band_gap_with_spin_orbit_eV": 0.0, "states_at_fermi_level_with_spin_orbit_per_eV_per_atom": 0.41, "dimensions_of_bonding": 3, "is_polar": false, "nearest_neighbours_Å": {"Sn–Te": 2.98, "Na–Te": 3.19}, "neighbours": {"Na": "6 Te (4 at 3.19 and 2 at 3.20 Å) [NaTe₆ octahedron, angles 83 to 98°]", "Sn1": "6 Te at 3.00 Å [SnTe₆ octahedron]", "Sn2": "6 Te (2 at 2.98, 2 at 3.01 and 2 at 3.02 Å) [SnTe₆ octahedron]", "Te1": "3 Sn (1 at 3.00 and 2 at 3.02 Å) and 2 Na at 3.19 Å", "Te2": "3 Sn (1 at 2.98, 1 at 3.00 and 1 at 3.01 Å) and 2 Na at 3.19 and 3.20 Å"}, "lowest_mixture_of_other_formulas": [{"formula": "NaSn4Te5", "space_group": "Immm", "share_of_atoms": 0.642, "formation_energy_eV_per_atom": -0.415, "structure_is_from": "Alexandria"}, {"formula": "NaTe3", "space_group": "P-3c1", "share_of_atoms": 0.214, "formation_energy_eV_per_atom": -0.471, "structure_is_from": "the Materials Project"}, {"formula": "Na4SnTe4", "space_group": "P2_12_12_1", "share_of_atoms": 0.144, "formation_energy_eV_per_atom": -0.844, "structure_is_from": "the Materials Project"}], "energy_above_that_mixture_meV_per_atom": 34}, "notes_on_the_results": {"notes": ["Through its 6 Te, Na shares edges with 3 Na and 6 Sn, and corners with 6 Sn. Through its 6 Te, each Sn shares edges with 4 Na and 6 Sn, and corners with 4 Na.", "No lower state came from starting with parallel or opposed spins."], "on_the_method": {"known_error": "On compounds with a large volume per atom in our tests, it missed measured formation enthalpies by 0.06 eV per atom and volumes by 1.7% on average. Its competing phases and elements may have used any of our builds. Put on one zero, their energies agreed within 0.13 meV per atom in nine of ten, but about one magnetic run in fifty ended in another state."}}, "run_times": {"relaxation_and_ground_state": ["The learned potential PET-MAD, first guess at the structure, which DFT may not use (11 atoms): 7 s on 4 vCPUs (AMD EPYC).", "r²SCAN+rVV10 single point (11 atoms, 3×3×3 k-mesh, spin-polarised): 31 s on 4 vCPUs (Intel Xeon).", "r²SCAN+rVV10 single point, 10 runs: from 8 s (11 atoms, 120 k-points, light settings) to 33 s (22 atoms, 60 k-points, spin-polarised, light settings) on 16 vCPUs (Intel Xeon), summing to 3.2 min.", "r²SCAN+rVV10 relaxation (11 atoms, 108 k-points, 6 steps): 31 s on 16 vCPUs (Intel Xeon).", "r²SCAN+rVV10 single point with band energies (11 atoms, 160 k-points, bands at 215 k-points): 42 s on 16 vCPUs (Intel Xeon).", "r²SCAN+rVV10 single point with density of states (11 atoms, 63 k-points, 504-point k-mesh for the density of states): 24 s on 16 vCPUs (Intel Xeon).", "r²SCAN+rVV10+SOC single point with density of states (11 atoms, 63 k-points, 504-point k-mesh for the density of states): 85 s on 16 vCPUs (Intel Xeon).", "Together these used 1.7 vCPU-hours."]}}